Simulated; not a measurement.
{"formula": "AgGaSe2", "space_group": "I-42d", "property": "the band gap in LAK, TASK, mTASK or HLE17, semilocal stand-ins for a hybrid", "method": {"name": "a meta-GGA made for gaps, starting from the crystal as relaxed in r²SCAN", "program": "VASP 6.6.1", "settings": {"functional": "mTASK"}, "run_in": "mTASK", "in_general": "Each meta-GGA is self-consistent on the ground state's structure and magnetic order, without spin–orbit coupling. In our tests against measured gaps, mean errors for s–p semiconductors and wide-gap insulators were: TASK +0.1 and −0.5 eV, mTASK +0.4 and +0.5, LAK −0.2 and −2.4, HLE17 −0.3 and −1.7, and r²SCAN −0.6 and −2.5. All were low for oxides with empty d shells, and TASK averaged −0.7 in oxides and fluorides. VASP gives the levels, and our own scripts find the band edges. Any check in GPAW calls Libxc through a wrapper of our own for LAK and HLE17, and makes some of its PAW files afresh."}, "structure": {"cell": {"a": 6.016, "c": 10.995}, "sites": [["Ag", "4a", 0, 0, 0], ["Ga", "4b", 0, 0, 0.5], ["Se", "8d", 0.2823, 0.25, 0.125]], "relaxed_in": "r²SCAN", "starting_structure": "a measured one from the Crystallography Open Database"}, "values": {"band_gap_in_mTASK_in_eV": 1.61, "excess_of_the_least_direct_gap_over_the_band_gap_in_mTASK_in_eV": 0}, "notes_on_the_results": {"notes": ["Band gap in mTASK, by VASP, on the structure that r²SCAN gave: 1.61 eV, direct, at Γ.", "Band gap in r²SCAN itself, by our DFT code in the ground state: 0.84 eV, direct, at Γ."]}, "run_times": {"this_calculation": ["VASP, mTASK ground state and band-edge search (8 atoms, 5×5×5 k-mesh): 1.9 min on 16 vCPUs (Intel Xeon)."]}}